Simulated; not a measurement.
{"formula": "Co3Ir", "space_group": "Pmmn", "property": "Mössbauer parameters", "of": {"nucleus": "193Ir"}, "method": {"name": "r²SCAN", "program": "dft", "known_error": "These runs use the DFT code's usual PAW data, as the ground state did."}, "notes": ["The hyperfine field rests on the calculated magnetic order, leaves out its orbital and dipolar parts, which can be as large, and isn't given as a value. It has hardly been tested at this nucleus, and may be several times off.", "Spin–orbit coupling is left out, which can move the gradients at and beside Ir. In our tests it moved some heavy elements' by next to nothing, and Bi's in Bi₂Se₃ by over half.", "The gradients are those of the magnetic state, whose order, uneven filling of the orbitals or slight distortion can give a site a gradient or an asymmetry that the structure's symmetry forbids.", "Where the asymmetry is near 1, the signs and Vzz's axis say little.", "The remaining notes are on the crystal's structure and ground state.", "r²SCAN puts the magnetic metals Cr, Fe and Co too low in energy beside many of their compounds, so one that has been made can seem unstable, most of all where that element is among its competing phases.", "The magnetic orders were compared without spin–orbit coupling, which is strong on Ir, and can change which is lowest.", "r²SCAN can give a metal moments that are too large, or that the real one lacks, and can choose the wrong order."], "structure": {"origin_choice": 2, "cell": {"a": 4.127, "b": 5.147, "c": 4.437}, "sites": [["Co", "2a", 0.25, 0.25, 0.1783], ["Co", "4e", 0.25, 0.4989, 0.6631], ["Ir", "2b", 0.25, 0.75, 0.165]], "relaxed_in": "r²SCAN", "starting_structure": "a calculated one from the Alexandria database"}, "values": {"sites": {"Ir": {"isomer_shift_mm_per_s": 0.74, "quadrupole_splitting_mm_per_s": 0.13, "Vzz_1e21_V_per_m2": 0.74, "asymmetry": 0.9, "Vzz_axis": "along b (towards a neighbouring Co)", "contact_hyperfine_field_T": null}}}, "ground_state": {"method": "r²SCAN", "program": "dft", "energy_above_hull_meV_per_atom": 19, "magnetic_order": "ferromagnetic"}, "notes_on_the_results": {"notes": ["The parameters are for atoms at rest. Velocities are for the γ ray of 73 keV. The splitting has the sign of eQVzz, for the ground level's tabulated quadrupole moment Q of +751 mb (Stone, IAEA, INDC(NDS)-0833, 2021).", "At Ir, a coarser mesh of k-points changes the quadrupole splitting by 0.01 mm/s.", "At Ir the calculation gives a contact hyperfine field of −139.6 T, counted as positive along the crystal's net spin moment.", "By Löwdin's projections in the DFT code, Ir's d orbitals hold 8.14 electrons, and dxy + dx²−y² − (dxz + dyz)/2 − dz² is 0.00, with z along the axis of Vzz. These counts move charge from anions to cations, so they compare only between sites with like neighbours, and to about 0.03 electron. A positive imbalance makes Vzz more positive, but uneven p orbitals, which aren't counted, often outweigh it.", "The isomer shift is against Ir metal, from the density at the nucleus by a straight line that is fitted to the measured shifts of 7 sites. So few sites make the known error itself unsure, and five of them are complex ions, which we calculated in salts of our own choice."]}, "run_times": {"this_property": ["r²SCAN single point with electric field gradients (8 atoms, 4,004 k-points, spin-polarised): 83 s on 16 vCPUs (Intel Xeon).", "r²SCAN single point with electric field gradients on a coarser k-mesh as a check (8 atoms, 1,980 k-points, spin-polarised): 62 s on 16 vCPUs (Intel Xeon).", "r²SCAN single point (8 atoms, 896 k-points, spin-polarised): 49 s on 16 vCPUs (AMD EPYC).", "Together these used 52 vCPU-minutes."]}}